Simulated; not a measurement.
{"formula": "V2Ni6Pt", "space_group": "C2/m", "property": "plasma frequency and Fermi velocity", "method": {"name": "r²SCAN", "program": "The DFT code and BoltzTraP2 26.3.1", "known_error": "In our tests on 28 metals, its plasma frequencies missed the measured ones by 13% in the median and were mostly too high, most of all in the magnets Fe and FeSn, at 1.7 and 2.6 times the measured."}, "notes": ["BoltzTraP2 interpolated the bands from 574 irreducible k-points. The sums over the Fermi surface are at 300 K, without spin–orbit coupling. The plasma frequency is Drude's, unscreened. All electrons are taken to have one mean free path λ, which isn't calculated. Correlations that make electrons heavier are left out."], "values": {"plasma_frequency_eV": 2.85, "rms_fermi_velocity_1e5_m_per_s": 2.06, "resistivity_times_mean_free_path_1e-16_ohm_m2": 13.6, "lowest_plasma_frequency_eV": 2.34, "highest_plasma_frequency_eV": 3.26, "resistivity_times_mean_free_path_along_best_axis_1e-16_ohm_m2": 10.7, "resistivity_times_mean_free_path_along_worst_axis_1e-16_ohm_m2": 20.0}, "structure": {"cell": {"a": 8.092, "b": 3.534, "c": 7.611, "beta": 109.26}, "sites": [["V", "4i", 0.3218, 0, 0.7622], ["Ni", "4i", 0.0028, 0, 0.3382], ["Ni", "4i", 0.3331, 0, 0.1189], ["Ni", "4i", 0.3342, 0, 0.4474], ["Pt", "2a", 0, 0, 0]], "relaxed_in": "r²SCAN", "starting_structure": "a calculated one from the Alexandria database"}, "ground_state": {"method": "r²SCAN", "program": "dft", "energy_above_hull_meV_per_atom": 33, "magnetic_order": "none"}, "notes_on_the_results": {"notes": ["The plasma frequency is 3.26 eV at 4° from c, 2.88 along b and 2.34 at 4° from the normal to the bc plane, with a root mean square of 2.85. On their own k-mesh, these sums have 0.83 states per eV and atom at the Fermi level.", "The resistivity times λ is 10.7 × 10⁻¹⁶ Ω m² at 6° from c, 12.9 along b and 20.0 at 6° from the normal to the bc plane, with a harmonic mean of 13.6."]}, "run_times": {"this_property": ["r²SCAN single point with band energies, 3 runs (9 atoms, 480 k-points): from 10 s (bands at 184 k-points) to 19 s (bands at 574 k-points) on 16 vCPUs (AMD EPYC), summing to 42 s.", "BoltzTraP2, band interpolation and Boltzmann transport, 2 runs (9 atoms): 4 s (8 bands, 184 irreducible k-points) and 5 s (9 bands, 574 irreducible k-points) on 4 vCPUs (AMD EPYC).", "Together these used 12 vCPU-minutes."]}}